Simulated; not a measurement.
{"material": "amorphous SiO₂/largely crystalline HfO₂ with an oxide layer of 75% Ag and 25% Be", "family": "dipole layers between amorphous silica and largely crystalline hafnia", "design": {"dopant": "Be", "codopant": "Ag", "share": 75}, "added_cations_1e14_per_cm2": {"Ag": 5.44, "Be": 1.81}, "method": "Learned potentials made this structure. NEP89 quenched the two films, and PET-MAD relaxed them, and then, with every mass set to 25 u, melted the middle of the stack at 5000 K, held it at 3200 K for 4.5 ps, cooled it to 1400 K in 9 ps and then to 100 K, and relaxed it. r²SCAN at 500 eV (PAW, Γ point, dipole correction) then relaxed it for up to 12 steps, towards 0.12 eV/Å. Atoms tagged 0 stayed where the potentials put them, and those tagged 2 moved as one body. The undoped stacks' and crystalline oxides' values were calculated beforehand in the DFT code, with the same PAW files. A threshold shift is the vacuum step of a blank, which is the same stack with a layer of HfO₂, less this stack's.", "check_against_measurements": "This method missed its check: for six elements, differences between mean shifts were 0.32 V off, where 0.25 was allowed and predicting no change gives 0.44. That supports a large change's direction, and not its size. The other quantities are unchecked. No measured shift was compared for Ag. No measured shift was compared for Be.", "limits": "There is no silicon channel, gate metal or fixed charge, and the layer was put at the interface by hand. The potentials have no explicit long-range electrostatics. PET-MAD's energies favour large dipoles more than r²SCAN's do, so it probably exaggerates differences between layers. The slab's free faces can set its gap. The melt's height is fixed by an assumed volume for each oxide, which the added thickness mostly repeats.", "note": "This is one small glass. Its step scatters from glass to glass by 0.6 to 1.2 V, depending on the layer, so only the mean of many is a prediction. A state's shares are as the DFT code divides it among the atoms, and another division would give other shares.", "zero_of_the_shifts": "The blank only adds HfO₂ to HfO₂, which should shift nothing, yet its vacuum step lies 0.26 ± 0.05 V from that of the stack with no layer, for an unknown cause. So the zero of these shifts is unsure by about that much, and those from the blank were mostly more negative than the measured ones.", "threshold_shift_of_all_cells_V": {"mean": -0.872, "standard_error": 0.078, "cells": 122, "mean_from_the_stack_with_no_layer": -0.612}, "r2SCAN": {"vacuum_step_hafnia_less_silica_eV": 0.038, "slab_gap_eV": 2.315, "highest_filled_state_shares": {"O": 0.75, "Si": 0.0, "Hf": 0.05, "Ag": 0.2, "Be": 0.0}, "lowest_empty_state_shares": {"O": 0.44, "Si": 0.05, "Hf": 0.02, "Ag": 0.48, "Be": 0.01}, "threshold_shift_V": -1.663, "largest_force_left_eV_per_angstrom": 0.112, "dopants": {"Ag": {"effective_coordination_number": 2.89, "oxygen_bond_angstrom": 2.31, "share_of_its_oxygens_on_Si": 0.69, "share_of_its_oxygens_on_Hf": 0.44}, "Be": {"effective_coordination_number": 2.99, "oxygen_bond_angstrom": 1.532, "share_of_its_oxygens_on_Si": 0.67, "share_of_its_oxygens_on_Hf": 0.33}}, "Si_O_Si_bridges": 42, "oxygens_on_one_Si": 13, "O_O_bonds": 0}, "structure_from_the_learned_potentials": {"cell_angstrom": [10.5, 10.5, 28.0], "elements": "O Si O O O O O O O O O O O Si Si Si O O Si Si O O O O Si Si O Si Si O Si O Si O O O O Si O Si Si O O O Si O O O O O Si O O O O O O O Si O Si O Si O O Si Si Si Si O O O O Hf O O O Hf O O O Hf O O Hf O O Hf Hf O O Hf O O O O Hf O O O O Hf Hf O Hf O Hf Hf O Hf O O O Hf O O Hf O O Hf O O O Hf Hf O Hf O O O O Hf Hf O O Hf O O O O O Hf O O O Ag Ag Be Ag Ag Be Ag O Ag O O O", "tags": "1001100011101111001100100000111001101100011111010110100111100001110011001211212221112211222111111221212222212112122211212211211122122112211122211111111111111", "positions_angstrom": [[9.874, 9.025, 12.476], [8.002, 7.991, 5.901], [7.133, 3.147, 7.272], [7.998, 6.426, 9.277], [1.043, 6.781, 10.388], [8.863, 3.274, 5.364], [6.727, 7.056, 5.514], [1.797, 2.548, 8.351], [2.244, 6.855, 12.852], [7.574, 3.79, 15.378], [5.839, 5.133, 10.118], [3.029, 1.208, 6.437], [1.729, 9.711, 11.417], [0.843, 9.642, 12.753], [0.378, 3.44, 18.291], [6.444, 8.625, 13.452], [7.755, 9.486, 5.239], [6.931, 1.698, 5.015], [7.371, 1.61, 11.217], [4.812, 0.054, 11.824], [6.109, 5.636, 7.647], [7.339, 0.576, 7.375], [10.365, 3.437, 10.107], [2.779, 5.827, 8.252], [5.842, 5.8, 6.06], [6.678, 1.872, 8.142], [9.803, 2.257, 7.819], [6.895, 0.259, 5.816], [4.552, 8.824, 9.264], [5.191, 4.474, 13.643], [1.58, 5.946, 11.721], [10.271, 7.116, 8.032], [10.006, 3.238, 6.501], [1.908, 2.656, 11.563], [5.944, 1.24, 11.898], [5.298, 10.439, 5.819], [7.802, 2.867, 12.153], [8.677, 9.265, 11.416], [10.113, 4.796, 6.947], [2.876, 5.554, 6.653], [8.895, 7.682, 8.69], [7.111, 2.052, 9.672], [9.662, 3.304, 17.255], [5.046, 9.839, 10.399], [1.98, 7.452, 14.331], [8.376, 0.357, 11.258], [8.03, 8.326, 7.485], [2.945, 5.482, 10.822], [1.516, 6.285, 6.068], [3.237, 7.993, 9.648], [1.777, 0.958, 11.468], [4.183, 9.732, 7.984], [7.383, 8.542, 12.089], [0.881, 2.665, 5.852], [4.234, 6.1, 5.929], [9.044, 8.69, 9.942], [3.452, 0.89, 11.832], [5.094, 9.466, 12.995], [2.499, 6.581, 9.643], [3.01, 3.944, 6.459], [10.464, 6.344, 6.608], [6.355, 4.455, 5.244], [4.367, 0.51, 7.022], [0.582, 4.836, 12.233], [0.766, 1.009, 10.07], [6.362, 6.236, 9.094], [2.219, 2.569, 6.771], [7.271, 3.165, 5.659], [0.366, 2.267, 9.117], [5.73, 7.734, 9.093], [9.401, 7.14, 5.602], [5.075, 1.674, 7.925], [3.93, 1.975, 19.334], [9.136, 10.098, 22.557], [8.211, 0.987, 16.895], [9.793, 6.561, 17.036], [5.636, 8.634, 21.164], [9.213, 6.289, 18.869], [2.136, 0.857, 20.977], [2.137, 3.382, 21.166], [7.387, 0.891, 22.933], [3.636, 8.393, 17.502], [7.39, 7.179, 19.331], [0.125, 4.746, 19.227], [7.385, 7.516, 21.454], [3.885, 6.142, 22.925], [3.875, 7.232, 19.261], [5.707, 6.029, 18.831], [2.137, 10.099, 22.559], [3.887, 8.95, 22.985], [9.134, 0.851, 20.974], [6.585, 0.228, 15.984], [5.183, 9.775, 17.008], [6.073, 7.106, 13.9], [1.837, 3.986, 17.751], [3.697, 9.828, 19.073], [4.85, 5.98, 15.234], [3.887, 0.892, 22.929], [2.137, 8.632, 21.166], [7.176, 9.382, 14.659], [5.637, 6.108, 20.972], [2.134, 5.746, 18.947], [3.886, 2.267, 21.458], [9.136, 3.377, 21.169], [5.636, 4.851, 22.554], [7.383, 3.701, 22.984], [3.885, 7.518, 21.456], [3.77, 3.085, 17.568], [7.385, 8.95, 22.981], [5.355, 0.454, 18.9], [4.054, 4.728, 18.832], [0.388, 3.698, 22.984], [5.958, 1.497, 14.637], [5.637, 10.1, 22.557], [9.138, 8.629, 21.166], [0.384, 6.14, 22.934], [7.64, 3.05, 17.403], [2.094, 6.853, 17.341], [9.14, 6.101, 20.973], [1.906, 0.352, 18.619], [2.131, 6.106, 20.975], [3.887, 3.701, 22.983], [5.706, 1.948, 17.374], [8.83, 0.464, 18.881], [0.386, 7.512, 21.459], [2.14, 9.52, 17.08], [6.607, 3.115, 13.842], [2.489, 1.597, 17.094], [0.387, 8.948, 22.985], [7.386, 6.142, 22.925], [3.414, 7.374, 15.111], [2.136, 4.85, 22.557], [7.385, 2.264, 21.459], [0.819, 6.647, 15.049], [0.402, 7.223, 19.416], [0.387, 2.264, 21.458], [5.636, 3.384, 21.163], [7.146, 10.007, 18.971], [7.675, 2.194, 19.272], [0.498, 2.099, 19.206], [5.639, 0.858, 20.977], [9.136, 4.849, 22.558], [0.384, 0.889, 22.929], [0.071, 10.09, 18.72], [1.521, 9.0, 14.075], [6.051, 6.025, 11.996], [3.512, 3.406, 12.808], [0.716, 6.833, 16.567], [8.51, 4.65, 10.705], [4.072, 3.544, 9.964], [0.704, 3.573, 11.383], [1.809, 0.898, 15.158], [7.252, 4.825, 18.239], [9.32, 5.219, 15.265], [4.309, 4.297, 16.074], [0.893, 0.787, 12.986], [5.296, 6.831, 16.987]]}, "structure_after_r2SCAN": {"cell_angstrom": [10.5, 10.5, 28.0], "elements": "O Si O O O O O O O O O O O Si Si Si O O Si Si O O O O Si Si O Si Si O Si O Si O O O O Si O Si Si O O O Si O O O O O Si O O O O O O O Si O Si O Si O O Si Si Si Si O O O O Hf O O O Hf O O O Hf O O Hf O O Hf Hf O O Hf O O O O Hf O O O O Hf Hf O Hf O Hf Hf O Hf O O O Hf O O Hf O O Hf O O O Hf Hf O Hf O O O O Hf Hf O O Hf O O O O O Hf O O O Ag Ag Be Ag Ag Be Ag O Ag O O O", "tags": "1001100011101111001100100000111001101100011111010110100111100001110011001211212221112211222111111221212222212112122211212211211122122112211122211111111111111", "positions_angstrom": [[9.717, 9.029, 12.496], [8.002, 7.991, 5.901], [7.133, 3.147, 7.272], [8.014, 6.404, 9.258], [1.006, 6.827, 10.31], [8.863, 3.274, 5.364], [6.727, 7.056, 5.514], [1.797, 2.548, 8.351], [2.016, 6.937, 12.832], [7.226, 3.808, 15.386], [5.83, 5.164, 10.138], [3.029, 1.208, 6.437], [1.577, 9.712, 11.456], [0.679, 9.655, 12.782], [0.059, 3.488, 18.297], [6.254, 8.66, 13.444], [7.755, 9.486, 5.239], [6.931, 1.698, 5.015], [7.276, 1.637, 11.229], [4.7, 0.086, 11.763], [6.109, 5.636, 7.647], [7.339, 0.576, 7.375], [10.334, 3.49, 10.054], [2.779, 5.827, 8.252], [5.842, 5.8, 6.06], [6.678, 1.872, 8.142], [9.803, 2.257, 7.819], [6.895, 0.259, 5.816], [4.57, 8.82, 9.255], [4.983, 4.507, 13.631], [1.452, 6.006, 11.676], [10.271, 7.116, 8.032], [10.006, 3.238, 6.501], [1.739, 2.664, 11.672], [5.815, 1.293, 11.865], [5.298, 10.439, 5.819], [7.689, 2.878, 12.192], [8.533, 9.267, 11.425], [10.113, 4.796, 6.947], [2.876, 5.554, 6.653], [8.895, 7.682, 8.69], [7.08, 2.081, 9.676], [9.324, 3.333, 17.283], [5.055, 9.856, 10.371], [1.739, 7.464, 14.338], [8.252, 0.362, 11.265], [8.03, 8.326, 7.485], [2.867, 5.514, 10.859], [1.516, 6.285, 6.068], [3.261, 7.983, 9.656], [1.642, 0.96, 11.486], [4.183, 9.732, 7.984], [7.226, 8.566, 12.098], [0.881, 2.665, 5.852], [4.234, 6.1, 5.929], [8.956, 8.686, 9.958], [3.332, 0.903, 11.667], [4.917, 9.504, 12.947], [2.489, 6.591, 9.638], [3.01, 3.944, 6.459], [10.464, 6.344, 6.608], [6.355, 4.455, 5.244], [4.367, 0.51, 7.022], [0.423, 4.906, 12.156], [0.704, 1.036, 10.065], [6.378, 6.238, 9.094], [2.219, 2.569, 6.771], [7.271, 3.165, 5.659], [0.353, 2.299, 9.109], [5.755, 7.742, 9.082], [9.401, 7.14, 5.602], [5.075, 1.674, 7.925], [3.606, 2.01, 19.324], [8.805, 10.129, 22.561], [7.889, 1.01, 16.904], [9.511, 6.54, 17.023], [5.304, 8.666, 21.168], [8.915, 6.332, 18.871], [1.805, 0.888, 20.981], [1.805, 3.414, 21.17], [7.055, 0.923, 22.937], [3.329, 8.451, 17.525], [7.072, 7.187, 19.329], [-0.199, 4.784, 19.243], [7.054, 7.547, 21.458], [3.553, 6.173, 22.929], [3.538, 7.262, 19.27], [5.383, 6.063, 18.855], [1.805, 10.131, 22.563], [3.556, 8.981, 22.989], [8.803, 0.883, 20.978], [6.27, 0.273, 15.99], [4.874, 9.809, 16.998], [5.855, 7.145, 13.893], [1.511, 4.039, 17.745], [3.401, 9.864, 19.092], [4.62, 6.022, 15.266], [3.555, 0.923, 22.933], [1.805, 8.664, 21.17], [6.929, 9.438, 14.666], [5.305, 6.14, 20.976], [1.811, 5.799, 18.945], [3.554, 2.298, 21.462], [8.804, 3.409, 21.173], [5.305, 4.882, 22.558], [7.052, 3.733, 22.988], [3.553, 7.549, 21.46], [3.455, 3.139, 17.566], [7.054, 8.981, 22.985], [5.044, 0.5, 18.912], [3.729, 4.762, 18.817], [0.056, 3.73, 22.988], [5.657, 1.52, 14.603], [5.306, 10.132, 22.561], [8.806, 8.66, 21.17], [0.052, 6.171, 22.938], [7.306, 3.069, 17.419], [1.786, 6.896, 17.33], [8.808, 6.133, 20.977], [1.596, 0.406, 18.654], [1.799, 6.137, 20.979], [3.555, 3.732, 22.988], [5.387, 1.979, 17.347], [8.504, 0.482, 18.892], [0.054, 7.544, 21.463], [1.839, 9.58, 17.103], [6.362, 3.111, 13.817], [2.168, 1.648, 17.116], [0.055, 8.98, 22.989], [7.054, 6.174, 22.929], [3.174, 7.38, 15.099], [1.804, 4.881, 22.561], [7.054, 2.296, 21.463], [0.573, 6.636, 15.019], [0.078, 7.268, 19.406], [0.055, 2.295, 21.462], [5.304, 3.415, 21.167], [6.821, 10.028, 18.999], [7.334, 2.214, 19.277], [0.198, 2.153, 19.214], [5.307, 0.889, 20.981], [8.805, 4.88, 22.562], [0.052, 0.921, 22.933], [-0.236, 10.142, 18.749], [1.306, 9.021, 14.126], [5.934, 6.011, 12.036], [3.246, 3.428, 12.984], [0.432, 6.815, 16.537], [8.491, 4.731, 10.912], [4.08, 3.549, 10.236], [0.595, 3.608, 11.372], [1.542, 0.967, 15.18], [6.86, 4.832, 18.217], [8.955, 5.265, 15.257], [3.993, 4.348, 16.043], [0.74, 0.794, 12.996], [4.999, 6.879, 17.009]]}, "run_times": ["melt and quench of 2 cells with the learned potential PET-MAD, 64 runs (157 atoms): 2,013 to 5,368 s each on 4 vCPUs (AMD EPYC, Intel Xeon).", "r²SCAN relaxation, 124 runs (157 atoms): 107 to 749 s each on 16 vCPUs (AMD EPYC, Intel Xeon).", "HSE06 single point, 4 runs (157 atoms): 592 to 692 s each on 16 vCPUs (AMD EPYC)."]}